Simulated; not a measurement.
{"formula": "SrPtTe", "space_group": "P6_3/mmc", "property": "orbital make-up of the electronic states", "method": {"name": "r²SCAN+rVV10, with Löwdin's projections of the states", "program": "our DFT code", "known_error": "In our tests on 61 crystals, our DFT code and VASP agreed within 0.05 eV on a centre and 1 point on a share nine times in ten, but another choice of orbitals often changes a share by 10 to 60% of itself, and typically moves a centre by 0.1 eV, or by 0.3 for an early metal's d and 0.7 for a metal's p."}, "notes": ["Our DFT code projects the states on free atoms' orbitals, made orthogonal by Löwdin's method, and our own script averages over energy, so counts and shares are approximate.", "A shell's centre is the mean energy of the middle 80% of its filled states, over all its element's atoms, and its marks are the means around their 10% and 90% points. Its count includes its share of the bonds, so a formally empty shell has one too.", "Energies are from the Fermi level, and states are counted down to −12 eV, or −17 for Te 5s and Te 5p. A shell may have gaps between its marks, so its centre is a mean and needn't be a level. Weight in a distant band can pull a mark far out, and the centre too.", "Densities of states are of both spins, and are converged to about 5%, except beside narrow peaks and in dips. Those at the Fermi level are averaged over about 0.1 eV, so beside a steep edge they take in its tail.", "The rest of the states lies in shells that aren't named, such as most elements' outer s, or in no orbital, as between the atoms. Most metals' empty p shells aren't projected on, so their neighbours' counts and shares take in part of that weight.", "The empty d shell of Sr is projected on for the shares, and not for the counts.", "The d shell of Sr is wide enough to take in part of the neighbours' states, so its weight at the Fermi level can be too high.", "These states are calculated without spin–orbit coupling, which would split Pt 5d and Te 5p."], "values": {"filled_shells": {"Pt 5d": {"electrons_per_atom": 9.3, "centre_eV": -3.55, "lower_mark_eV": -5.6, "upper_mark_eV": -2.1}, "Te 5s": {"electrons_per_atom": 1.8, "centre_eV": -13.1, "lower_mark_eV": -13.4, "upper_mark_eV": -9.2}, "Te 5p": {"electrons_per_atom": 4.7, "centre_eV": -4.7, "lower_mark_eV": -6.8, "upper_mark_eV": -1.8}}, "states_at_the_fermi_level_per_eV_per_atom": 0.042, "mean_states_per_eV_per_atom_in_ranges_from_the_fermi_level": {"−1.5 to 0 eV": 0.12, "−0.3 to 0 eV": 0.032, "0 to 0.3 eV": 0.21, "0 to 1.5 eV": 0.46}, "shares_at_the_fermi_level_percent": {"Sr 4d": 26, "Te 5p": 24, "Pt 5d": 20, "Te 5s": 5, "the rest": 26}, "states_at_the_fermi_level_per_eV_per_atom_of_its_element": {"Sr 4d": 0.033, "Pt 5d": 0.025, "Te 5s": 0.006, "Te 5p": 0.03}}, "structure": {"cell": {"a": 4.586, "c": 8.585}, "sites": [["Sr", "2a", 0, 0, 0], ["Pt", "2c", "1/3", "2/3", 0.25], ["Te", "2d", "1/3", "2/3", 0.75]], "relaxed_in": "r²SCAN+rVV10", "starting_structure": "a calculated one from the Alexandria database"}, "ground_state": {"method": "r²SCAN+rVV10", "program": "our DFT code", "energy_above_hull_meV_per_atom": 140, "magnetic_order": "none"}, "notes_on_the_results": {"notes": ["Within 1.5 eV of the Fermi level the density of states, per eV and atom and averaged over about 0.1 eV, is highest (0.80) at +0.65 eV. It stays above half of that from +0.28 to +1.03 eV. Within 1.5 eV of the Fermi level it is lowest (0.028) at −0.10 eV."]}, "run_times": {"this_property": ["Our DFT code, r²SCAN+rVV10 single point with density of states, 2 runs (6 atoms, 324 k-points, 2,312-point k-mesh for the density of states): 17 to 18 s each on 16 vCPUs (Intel Xeon).", "Of these, the runs added for the analysis of the shells (methods run: r²SCAN+rVV10) used 4.8 vCPU-minutes.", "Of these, the runs added for the analysis of the Fermi level (methods run: r²SCAN+rVV10) used 4.5 vCPU-minutes.", "A calculation may also rest on runs that weren't added for it."]}}